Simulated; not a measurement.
{"material": "amorphous SiO₂/largely crystalline HfO₂ with an oxide layer of 50% Sc and 50% Sr", "family": "dipole layers between amorphous silica and largely crystalline hafnia", "design": {"dopant": "Sr", "codopant": "Sc", "share": 50}, "added_cations_1e14_per_cm2": {"Sc": 3.63, "Sr": 3.63}, "method": "Learned potentials made this structure. NEP89 quenched the two films, and PET-MAD relaxed them, and then, with every mass set to 25 u, melted the middle of the stack at 5000 K, held it at 3200 K for 4.5 ps, cooled it to 1400 K in 9 ps and then to 100 K, and relaxed it. r²SCAN at 500 eV (PAW, Γ point, dipole correction) then relaxed it for up to 12 steps, towards 0.12 eV/Å. Atoms tagged 0 stayed where the potentials put them, and those tagged 2 moved as one body. The undoped stacks' and crystalline oxides' values were calculated beforehand in the DFT code, with the same PAW files. A threshold shift is the vacuum step of a blank, which is the same stack with a layer of HfO₂, less this stack's.", "check_against_measurements": "This method missed its check: for six elements, differences between mean shifts were 0.32 V off, where 0.25 was allowed and predicting no change gives 0.44. That supports a large change's direction, and not its size. The other quantities are unchecked. Measured with Sc alone, in other stacks: −0.05 V for a whole film of its oxide, with fixed charge taken out (Adachi et al., ECS Transactions 11(4), 157, 2007). Measured with Sr alone, in other stacks: the most negative of five caps of unknown dose (Kirsch et al., Applied Physics Letters, 2008), whose shifts were 0.25 to 0.6 V in size (Sivasubramani et al., VLSI Symposium 2007).", "limits": "There is no silicon channel, gate metal or fixed charge, and the layer was put at the interface by hand. The potentials have no explicit long-range electrostatics. PET-MAD's energies favour large dipoles more than r²SCAN's do, so it probably exaggerates differences between layers. The slab's free faces can set its gap. The melt's height is fixed by an assumed volume for each oxide, which the added thickness mostly repeats.", "note": "This is one small glass. Its step scatters from glass to glass by 0.6 to 1.2 V, depending on the layer, so only the mean of many is a prediction. A state's shares are as the DFT code divides it among the atoms, and another division would give other shares.", "zero_of_the_shifts": "The blank only adds HfO₂ to HfO₂, which should shift nothing, yet its vacuum step lies 0.26 ± 0.05 V from that of the stack with no layer, for an unknown cause. So the zero of these shifts is unsure by about that much, and those from the blank were mostly more negative than the measured ones.", "threshold_shift_of_all_cells_V": {"mean": -0.715, "standard_error": 0.079, "cells": 128, "mean_from_the_stack_with_no_layer": -0.45}, "r2SCAN": {"vacuum_step_hafnia_less_silica_eV": -1.413, "slab_gap_eV": 3.446, "highest_filled_state_shares": {"O": 0.94, "Si": 0.04, "Hf": 0.0, "Sr": 0.01, "Sc": 0.01}, "lowest_empty_state_shares": {"O": 0.39, "Si": 0.0, "Hf": 0.61, "Sr": 0.0, "Sc": 0.0}, "threshold_shift_V": -0.005, "largest_force_left_eV_per_angstrom": 0.07, "dopants": {"Sc": {"effective_coordination_number": 5.14, "oxygen_bond_angstrom": 2.094, "share_of_its_oxygens_on_Si": 0.65, "share_of_its_oxygens_on_Hf": 0.5}, "Sr": {"effective_coordination_number": 5.11, "oxygen_bond_angstrom": 2.531, "share_of_its_oxygens_on_Si": 0.79, "share_of_its_oxygens_on_Hf": 0.32}}, "Si_O_Si_bridges": 37, "oxygens_on_one_Si": 22, "O_O_bonds": 0}, "structure_from_the_learned_potentials": {"cell_angstrom": [10.5, 10.5, 29.0], "elements": "O O O O O O Si O O O O O Si Si O O Si O O Si O O Si Si O O O Si O Si Si O O O O O Si O O O Si O O Si Si Si O Si Si Si Si Si O O Si Si O O O O O Si O O Si O O O O O O O Hf O Hf Hf O Hf Hf Hf O Hf O O O O O O O Hf Hf O Hf Hf O O O O Hf O O O Hf O O O O Hf O O O O O Hf O O O Hf Hf Hf O Hf O O O Hf Hf O O O O O O O O O O Hf Hf O O O Hf O Sr O Sc O O Sr Sc O O O Sc O O O O Sr Sr Sc", "tags": "110111010000111101000011111101010110011010100010111110011111100110000001211121212222122121212111212211212112111221112111122221221122122221211122111111111111111111", "positions_angstrom": [[8.902, 0.323, 14.226], [4.885, 8.653, 10.986], [5.738, 10.232, 6.284], [2.562, 7.449, 11.362], [6.23, 2.895, 14.713], [5.669, 0.506, 13.209], [6.43, 6.566, 7.513], [7.828, 2.498, 9.186], [1.25, 0.537, 7.397], [0.655, 1.933, 5.277], [3.642, 8.702, 6.723], [6.142, 5.999, 9.034], [6.828, 7.267, 14.167], [6.572, 5.921, 10.584], [10.062, 1.292, 9.099], [5.79, 6.139, 14.635], [0.728, 7.141, 7.914], [2.226, 1.74, 9.506], [9.621, 7.134, 5.367], [8.644, 1.46, 8.252], [10.139, 5.967, 7.671], [3.02, 0.403, 5.604], [4.777, 2.514, 15.371], [1.943, 8.851, 15.016], [8.662, 2.425, 16.298], [0.101, 8.561, 11.69], [0.504, 5.863, 11.715], [7.973, 3.078, 10.694], [0.461, 9.756, 5.172], [6.872, 8.916, 16.802], [0.999, 1.764, 8.434], [3.691, 2.163, 14.182], [2.16, 6.698, 7.261], [0.912, 7.315, 9.479], [7.292, 7.413, 10.797], [4.944, 6.432, 6.798], [1.363, 0.512, 5.781], [6.941, 10.136, 11.152], [2.141, 9.492, 16.509], [7.773, 0.113, 8.026], [3.453, 0.627, 9.636], [8.379, 9.39, 5.855], [6.758, 8.476, 15.257], [7.14, 9.61, 6.912], [4.124, 10.233, 6.662], [3.674, 7.267, 7.433], [9.894, 4.418, 14.225], [10.28, 2.947, 6.262], [0.861, 7.323, 11.119], [2.195, 2.721, 13.913], [3.492, 8.264, 10.315], [5.95, 0.884, 11.667], [1.34, 2.156, 12.648], [0.056, 8.493, 7.318], [9.87, 8.713, 5.865], [6.422, 8.606, 11.441], [4.259, 3.562, 16.425], [5.303, 9.264, 17.027], [4.621, 1.05, 10.691], [6.805, 2.288, 11.577], [3.398, 8.872, 14.269], [9.252, 5.818, 6.315], [8.962, 2.128, 6.8], [9.346, 2.906, 11.503], [9.906, 9.936, 15.168], [9.746, 4.379, 5.671], [3.961, 7.389, 9.028], [6.796, 8.162, 7.576], [7.65, 5.815, 6.72], [4.055, 0.388, 8.155], [0.745, 3.134, 7.577], [2.767, 9.707, 10.038], [5.178, 6.734, 22.298], [6.698, 1.988, 18.061], [5.314, 0.49, 18.23], [8.723, 6.117, 18.304], [5.177, 2.85, 23.771], [6.713, 8.43, 19.793], [3.428, 4.146, 23.401], [1.397, 0.271, 17.872], [1.678, 2.851, 23.774], [6.929, 9.397, 23.399], [10.428, 0.368, 22.013], [6.928, 2.897, 21.817], [6.224, 8.282, 13.023], [5.18, 8.102, 23.769], [5.178, 0.043, 23.823], [1.958, 9.336, 19.262], [3.426, 2.896, 21.816], [10.373, 3.434, 16.028], [3.428, 9.397, 23.399], [9.481, 8.396, 15.458], [6.926, 4.146, 23.401], [0.126, 3.047, 19.708], [4.861, 9.433, 19.573], [2.012, 4.105, 19.243], [3.428, 0.369, 22.009], [3.356, 1.217, 18.213], [8.676, 6.733, 22.299], [10.431, 8.147, 21.813], [10.128, 10.231, 19.024], [8.73, 2.188, 19.939], [10.428, 9.394, 23.4], [1.623, 1.7, 20.22], [3.429, 5.619, 22.012], [0.026, 7.299, 18.119], [5.194, 1.604, 20.177], [1.677, 6.733, 22.297], [7.229, 10.172, 19.091], [7.326, 4.846, 18.816], [0.268, 2.225, 17.903], [8.678, 8.102, 23.77], [8.677, 0.043, 23.828], [6.7, 3.148, 19.651], [7.677, 10.307, 16.643], [8.808, 5.67, 16.399], [10.429, 2.894, 21.819], [9.995, 6.5, 15.018], [0.119, 8.461, 19.73], [3.43, 2.714, 19.643], [7.234, 7.693, 17.828], [5.179, 1.483, 22.299], [3.429, 8.146, 21.814], [1.678, 5.292, 23.824], [5.177, 5.293, 23.826], [1.487, 5.793, 18.262], [1.678, 1.483, 22.301], [8.679, 2.852, 23.774], [10.266, 0.175, 16.568], [4.894, 4.023, 19.367], [8.674, 5.292, 23.827], [6.926, 5.619, 22.011], [1.64, 6.94, 20.197], [6.931, 8.147, 21.814], [1.677, 8.101, 23.768], [6.93, 0.371, 22.011], [1.679, 0.042, 23.827], [3.469, 7.974, 19.642], [10.427, 4.147, 23.403], [3.253, 6.731, 18.072], [5.24, 6.983, 20.169], [8.646, 7.396, 20.078], [8.68, 1.484, 22.302], [10.426, 5.619, 22.013], [7.219, 4.457, 13.347], [0.864, 5.147, 16.486], [7.442, 1.358, 15.244], [1.307, 2.395, 15.257], [5.516, 5.66, 11.737], [3.579, 6.258, 13.328], [0.371, 4.064, 12.45], [5.212, 0.994, 15.96], [7.667, 4.682, 10.728], [1.414, 7.315, 14.851], [5.024, 9.82, 14.676], [2.181, 4.309, 13.543], [0.828, 9.848, 14.301], [8.27, 6.659, 13.809], [10.109, 4.874, 19.06], [10.309, 0.353, 12.056], [5.281, 5.441, 17.335], [8.73, 0.954, 18.044]]}, "structure_after_r2SCAN": {"cell_angstrom": [10.5, 10.5, 29.0], "elements": "O O O O O O Si O O O O O Si Si O O Si O O Si O O Si Si O O O Si O Si Si O O O O O Si O O O Si O O Si Si Si O Si Si Si Si Si O O Si Si O O O O O Si O O Si O O O O O O O Hf O Hf Hf O Hf Hf Hf O Hf O O O O O O O Hf Hf O Hf Hf O O O O Hf O O O Hf O O O O Hf O O O O O Hf O O O Hf Hf Hf O Hf O O O Hf Hf O O O O O O O O O O Hf Hf O O O Hf O Sr O Sc O O Sr Sc O O O Sc O O O O Sr Sr Sc", "tags": "110111010000111101000011111101010110011010100010111110011111100110000001211121212222122121212111212211212112111221112111122221221122122221211122111111111111111111", "positions_angstrom": [[8.946, 0.566, 14.161], [4.886, 8.673, 10.967], [5.738, 10.232, 6.284], [2.564, 7.466, 11.366], [6.26, 3.123, 14.506], [5.724, 0.641, 13.238], [6.43, 6.566, 7.513], [7.869, 2.532, 9.189], [1.25, 0.537, 7.397], [0.655, 1.933, 5.277], [3.642, 8.702, 6.723], [6.142, 5.999, 9.034], [6.874, 7.55, 14.212], [6.589, 5.993, 10.576], [10.065, 1.285, 9.098], [5.884, 6.396, 14.711], [0.728, 7.141, 7.914], [2.22, 1.739, 9.508], [9.621, 7.134, 5.367], [8.644, 1.46, 8.252], [10.139, 5.967, 7.671], [3.02, 0.403, 5.604], [4.814, 2.862, 15.21], [1.966, 9.111, 15.062], [8.64, 2.72, 16.189], [0.161, 8.696, 11.657], [0.404, 5.983, 11.685], [7.966, 3.144, 10.696], [0.461, 9.756, 5.172], [6.849, 9.296, 16.773], [0.999, 1.764, 8.434], [3.719, 2.34, 14.082], [2.16, 6.698, 7.261], [0.926, 7.352, 9.469], [7.303, 7.492, 10.742], [4.944, 6.432, 6.798], [1.363, 0.512, 5.781], [6.909, 10.218, 11.122], [2.197, 9.88, 16.499], [7.773, 0.113, 8.026], [3.453, 0.632, 9.637], [8.379, 9.39, 5.855], [6.722, 8.816, 15.238], [7.14, 9.61, 6.912], [4.124, 10.233, 6.662], [3.674, 7.267, 7.433], [9.906, 4.688, 14.267], [10.28, 2.947, 6.262], [0.862, 7.414, 11.106], [2.217, 2.925, 13.9], [3.493, 8.273, 10.309], [5.944, 0.964, 11.67], [1.3, 2.321, 12.708], [0.056, 8.493, 7.318], [9.87, 8.713, 5.865], [6.428, 8.677, 11.404], [4.278, 4.046, 16.094], [5.283, 9.689, 16.971], [4.588, 1.077, 10.717], [6.771, 2.368, 11.528], [3.404, 9.079, 14.288], [9.252, 5.818, 6.315], [8.962, 2.128, 6.8], [9.323, 3.002, 11.545], [9.935, 10.223, 15.155], [9.746, 4.379, 5.671], [3.961, 7.389, 9.028], [6.796, 8.162, 7.576], [7.65, 5.815, 6.72], [4.055, 0.388, 8.155], [0.745, 3.134, 7.577], [2.765, 9.71, 10.023], [5.099, 7.245, 22.319], [6.668, 2.423, 18.056], [5.262, 0.937, 18.185], [8.64, 6.534, 18.359], [5.098, 3.361, 23.793], [6.632, 8.886, 19.801], [3.348, 4.657, 23.423], [1.372, 0.668, 17.825], [1.599, 3.362, 23.795], [6.85, 9.908, 23.42], [10.349, 0.878, 22.034], [6.848, 3.408, 21.838], [6.258, 8.392, 12.977], [5.101, 8.614, 23.79], [5.098, 0.554, 23.845], [1.884, 9.76, 19.235], [3.347, 3.407, 21.838], [10.41, 3.654, 16.016], [3.349, 9.908, 23.42], [9.484, 8.716, 15.528], [6.846, 4.658, 23.423], [0.035, 3.474, 19.73], [4.776, 9.863, 19.492], [1.924, 4.514, 19.256], [3.349, 0.88, 22.031], [3.29, 1.671, 18.195], [8.597, 7.244, 22.321], [10.352, 8.658, 21.834], [10.058, 10.646, 18.978], [8.648, 2.609, 19.967], [10.349, 9.905, 23.422], [1.541, 2.149, 20.253], [3.35, 6.13, 22.034], [-0.05, 7.71, 18.136], [5.119, 2.056, 20.194], [1.598, 7.244, 22.318], [7.147, 10.616, 19.067], [7.235, 5.283, 18.875], [0.173, 2.616, 17.923], [8.599, 8.613, 23.792], [8.598, 0.554, 23.85], [6.62, 3.568, 19.651], [7.669, 10.673, 16.61], [8.686, 6.104, 16.466], [10.35, 3.405, 21.841], [9.988, 6.793, 15.126], [0.037, 8.899, 19.726], [3.348, 3.131, 19.661], [7.166, 8.118, 17.856], [5.1, 1.994, 22.32], [3.35, 8.657, 21.836], [1.598, 5.803, 23.846], [5.098, 5.804, 23.847], [1.398, 6.202, 18.3], [1.599, 1.994, 22.322], [8.6, 3.363, 23.795], [10.289, 0.565, 16.499], [4.799, 4.403, 19.239], [8.595, 5.803, 23.849], [6.847, 6.13, 22.033], [1.565, 7.393, 20.214], [6.852, 8.658, 21.835], [1.598, 8.612, 23.789], [6.851, 0.882, 22.032], [1.6, 0.553, 23.848], [3.392, 8.399, 19.638], [10.348, 4.658, 23.424], [3.173, 7.122, 18.097], [5.164, 7.455, 20.205], [8.57, 7.865, 20.106], [8.601, 1.995, 22.324], [10.346, 6.13, 22.035], [7.384, 4.755, 13.351], [0.729, 5.434, 16.57], [7.469, 1.609, 15.097], [1.416, 2.656, 15.316], [5.56, 5.769, 11.761], [3.692, 6.404, 13.376], [0.35, 4.223, 12.472], [5.201, 1.415, 15.971], [7.68, 4.754, 10.716], [1.424, 7.577, 15.018], [4.919, 10.165, 14.779], [2.187, 4.502, 13.497], [0.852, 10.067, 14.296], [8.336, 6.982, 13.862], [10.033, 5.321, 19.16], [10.362, 0.484, 12.004], [5.232, 5.83, 17.246], [8.663, 1.366, 18.016]]}, "run_times": ["melt and quench of 2 cells with the learned potential PET-MAD, 64 runs (162 atoms): 1,805 to 4,701 s each on 4 vCPUs (AMD EPYC, Intel Xeon).", "r²SCAN relaxation, 128 runs (162 atoms): 118 to 1,779 s each on 16 vCPUs (AMD EPYC, Intel Xeon).", "HSE06 single point, 4 runs (162 atoms): 430 to 992 s each on 16 vCPUs (AMD EPYC, Intel Xeon)."]}